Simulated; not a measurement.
{"formula": "CuZn3W4O16", "space_group": "P2", "property": "lattice thermal conductivity", "of": {"temperature_K": 300}, "method": {"name": "harmonic phonons by finite displacements in r²SCAN", "program": "Our DFT code for the forces and phonopy 4.13 for the interpolation, with our own scripts for the force constants and sums", "known_error": "In our tests of r²SCAN, 11 of 136 crystals with a measured structure had an imaginary mode, and in 7 crystals whose lowest mode was at 20i to 73i cm⁻¹, VASP's lay within 9 cm⁻¹ of it."}, "notes": ["Wavevectors q are in the reciprocal axes of the conventional cell.", "The values leave out spin–orbit coupling.", "The remaining notes are on the crystal's structure and ground state.", "r²SCAN can choose the wrong magnetic order, or give one to a crystal that really has none."], "caution": "The crystal's structure or ground state is in some doubt; see the notes after the results.", "values": {"conductivity_W_per_m_K": null}, "structure": {"cell": {"a": 6.669, "b": 5.762, "c": 6.846, "beta": 92.61}, "sites": [["Cu", "1a", 0, 0.0085, 0], ["Zn", "1d", 0.5, 0.0178, 0.5], ["Zn", "2e", 0.2509, 0.6549, 0.7489], ["W", "1b", 0, 0.1535, 0.5], ["W", "1c", 0.5, 0.1592, 0], ["W", "2e", 0.2494, 0.519, 0.251], ["O", "2e", 0.0422, 0.7095, 0.2008], ["O", "2e", 0.0495, 0.2314, 0.2374], ["O", "2e", 0.2038, 0.4424, 0.5152], ["O", "2e", 0.2068, 0.9609, 0.5514], ["O", "2e", 0.2859, 0.9719, 0.9547], ["O", "2e", 0.2991, 0.445, 0.9861], ["O", "2e", 0.4552, 0.2333, 0.2645], ["O", "2e", 0.4558, 0.7142, 0.2988]], "relaxed_in": "r²SCAN", "starting_structure": "a calculated one from the Materials Project"}, "ground_state": {"method": "r²SCAN", "program": "our DFT code", "energy_above_hull_meV_per_atom": 7, "magnetic_order": "ferromagnetic", "kind_of_order_is_decided_in_this_method": false}, "notes_on_the_results": {"notes": ["No conductivity was calculated, since the Boltzmann equation needs every phonon to be real.", "There are imaginary modes at 1 of the 9 wavevectors that were calculated. The lowest calculated mode is 13i cm⁻¹ at q = (0, 1/4, 0). It has 60% of its kinetic energy on W, 22% on O and 15% on Zn. O moves furthest. So the crystal would probably distort at 0 K, unless zero-point motion prevents it. Heat can make such a structure stable, which harmonic phonons can't show.", "The remaining notes are on the crystal's structure and ground state.", "The magnetic order is undecided, since the lowest states are too close to rank with confidence.", "The gap depends on the order: in r²SCAN and on the same k-points, another state, with opposed spins and no net moment, has a gap that is 0.14 eV wider.", "Without a U, the gap in r²SCAN of a compound with moments on an open d shell can be several times too narrow."]}, "run_times": {"this_property": ["Our DFT code, r²SCAN single point, 372 runs (spin-polarised): from 39 s (24 atoms, 192 k-points) to 6.7 min (48 atoms, 128 k-points) on 16 vCPUs, summing to 18 h.", "Our DFT code, PBEsol+U single point, 4 runs (24 atoms, spin-polarised): from 14 s (24 k-points, light settings) to 31 s (36 k-points) on 4 vCPUs (AMD EPYC), summing to 91 s.", "Our DFT code, PBEsol+U single point (24 atoms, 144 k-points, spin-polarised): 26 s on 16 vCPUs (AMD EPYC).", "Our DFT code, PBEsol+U search for the lowest filling of the orbitals, 2 runs (24 atoms, 12 k-points, spin-polarised, light settings): 15 to 78 s each on 4 vCPUs (AMD EPYC).", "Our DFT code, PBEsol+U relaxation (24 atoms, 36 k-points, spin-polarised, 6 steps): 27 s on 16 vCPUs (AMD EPYC).", "Our DFT code, PBEsol+U single point with band energies, 2 runs (24 atoms, 144 k-points, spin-polarised): 44 s (bands at 40 k-points) and 50 s (bands at 87 k-points) on 16 vCPUs (AMD EPYC).", "Our DFT code, PBEsol+U DFPT permittivity and Born charges with their ground state (24 atoms, 54 k-points, further k-points of its own for the field's response, spin-polarised): 85 s on 16 vCPUs (AMD EPYC).", "phonopy, phonon spectrum and thermal properties from given force constants (24 atoms): 8 s on 4 vCPUs (AMD EPYC).", "phonopy, phonon density of states from given force constants (24 atoms): 3 s on 4 vCPUs (AMD EPYC).", "Together these used 287 vCPU-hours."]}}